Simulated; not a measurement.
{"formula": "Hg2PuF8", "space_group": "I-4", "property": "magnetic ground state among collinear orders", "method": {"name": "r²SCAN+U (U = 1 eV on Pu)", "program": "dft", "known_error": "Our tests don't give its error for the magnetic order of a compound of Np or Pu, and it can choose the wrong order, or give one to a crystal that really has none."}, "notes": ["The moments are spins alone, and a site's is that within a sphere whose radius is about 0.4 of its atom's shortest bond.", "The values with spin–orbit coupling rest on a further run, with no atom moved and the spins started along c. All the others leave it out. A small change in an actinide's spin doesn't show that the coupling matters little.", "The moments on plutonium are the spins alone, without the orbital moment, which opposes the spin and is usually as large or larger. The real moments on plutonium, and their order, may be quite different, or they may vanish."], "caution": "Some of these results are doubtful; see the notes after them.", "structure": {"cell": {"a": 5.37, "c": 11.517}, "sites": [["Hg", "4e", 0, 0, 0.3272], ["Pu", "2a", 0, 0, 0], ["F", "8g", 0.1556, 0.202, 0.1652], ["F", "8g", 0.1829, 0.7245, 0.5588]], "relaxed_in": "r²SCAN+U (U = 1 eV on Pu)", "starting_structure": "a calculated one, made by putting other elements into a structure from the Materials Project or the Crystallography Open Database and relaxing it with the learned potential PET-OMat"}, "values": {"magnetic_order": "ferromagnetic", "kind_of_order_is_decided_in_this_method": false, "net_moment_μB_per_formula_unit": 4.0, "magnetisation_T": 0.28, "site_moments_μB": {"Pu": 3.51}, "with_spin_orbit": {"sizes_of_spin_moments_μB": {"Pu": 3.35}, "net_spin_moment_μB_per_formula_unit": 3.84}, "without_it_on_the_same_k_points": {"sizes_of_spin_moments_μB": {"Pu": 3.51}, "net_spin_moment_μB_per_formula_unit": 4.0}, "list_of_orders": [{"order": "parallel spins", "energy_meV_per_magnetic_atom": 0}, {"order": "spins opposed in none of the Pu–Pu pairs at 5.28 Å, none at 5.46 Å and all at 6.87 Å", "energy_meV_per_magnetic_atom": 0.0}, {"order": "spins opposed in all of the Pu–Pu pairs at 5.28 Å, all at 5.46 Å and all at 6.87 Å", "energy_meV_per_magnetic_atom": 0.1}, {"order": "spins opposed in all of the Pu–Pu pairs at 5.28 Å, none at 5.46 Å and half at 6.87 Å", "energy_meV_per_magnetic_atom": 0.1}]}, "ground_state": {"method": "r²SCAN+U", "program": "dft", "energy_above_hull_meV_per_atom": 35}, "notes_on_the_results": {"notes": ["By their coarse meshes of k-points, the list's energies can be several meV off.", "The lowest orders that were compared lie within 1 meV per magnetic atom of each other, so in this method the crystal would order only below about 10 K, if at all, unless other pairs of spins couple more strongly.", "The magnetic order is undecided, since the lowest states are too close to rank with confidence. One of them has opposed spins and no net moment, and the values are for another.", "This is the lowest state found from six collinear starts. The list's distances and energies, per Pu, are from rougher runs with fewer k-points, on the structure relaxed from parallel spins. With the full k-points, and relaxed only where that promised a gain, the best other state lies within 0.1 meV per Pu of it. The gap depends on the order: in r²SCAN+U and on the same k-points, another state, with opposed spins and no net moment, has a gap that is 0.06 eV wider. In the rougher runs, an opposed order at +0.2 meV per Pu has a gap in r²SCAN+U that is 0.17 eV wider than parallel spins'. The list leaves out further states, from +0.2 up.", "An order of the f orbitals strains the crystal by up to 2.1% and shifts atoms by up to 0.08 Å, which is averaged out in the structure that is given. Before that averaging, Pu has 8 F at 2.18 to 2.38 Å.", "The electrons with a U may settle in several states, and this is the lowest that a search found in this cell. The orbitals with a U have less symmetry than the starting structure, and the atoms were free to follow. An order of f orbitals can distort a crystal far more here than it really does. A run that starts from free atoms' orbitals, with high parallel spins, ends instead in another insulating state. That lies 17 meV per atom above the lowest state that a search of the orbitals finds, with both on a starting guess that a learned potential had relaxed and DFT hadn't."]}}